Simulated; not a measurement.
{"formula": "RaSr3Pd2O4F4", "space_group": "P4mm", "property": "relaxed structure and formation energy", "method": {"name": "r²SCAN", "program": "dft", "known_error": "On oxides and halides in our tests, it missed measured formation enthalpies by 0.07 eV per atom and volumes by 1% on average."}, "notes": ["A learned potential took the relaxation's first steps, and DFT finished it. No distortion of lower symmetry was looked for, except any that an order of spins or orbitals brings, so the crystal may be unstable against one.", "The values with spin–orbit coupling rest on a further run, with no atom moved and the spins started along c. All the others leave it out.", "The hull is built from a list of measured and predicted phases of these elements, in the same method. Most of those were relaxed by a learned potential and then loosely by DFT, which in a few left the potential's cell as it was.", "In our tests the cohesive energies of 22 transition metals missed by 0.4 eV per atom on average, and a compound carries its elements' errors in proportion.", "The states at the Fermi level are averaged over about 0.1 eV.", "A label such as Sr1 counts that element's sites, in the structure's order.", "Our list of phases has no other structure of this formula, so none was compared.", "Nearly all the compounds of Ra from which the hull is built are copies of like elements' compounds, so a missing competing phase is likelier than usual.", "Radium has no stable isotope, so this crystal is radioactive.", "Without a U, r²SCAN can turn an insulating oxide or halide with moments into a metal.", "r²SCAN can give a metal moments that are too large, or that the real one lacks, and can choose the wrong order."], "caution": "Some of these results are doubtful; see the notes after them.", "structure": {"cell": {"a": 4.08, "c": 13.301}, "sites": [["Ra", "1a", 0, 0, 0], ["Sr", "1a", 0, 0, 0.2818], ["Sr", "1b", 0.5, 0.5, 0.4977], ["Sr", "1b", 0.5, 0.5, 0.7603], ["Pd", "1a", 0, 0, 0.6251], ["Pd", "1b", 0.5, 0.5, 0.1412], ["O", "2c", 0.5, 0, 0.1582], ["O", "2c", 0.5, 0, 0.6308], ["F", "2c", 0.5, 0, 0.3919], ["F", "2c", 0.5, 0, 0.8678]], "relaxed_in": "r²SCAN", "before_relaxation": {"source": "a guess, made by putting other elements into another crystal's structure, with its cell estimated from like compounds, by learned potentials and a fit to DFT's volumes", "space_group": "P4mm", "cell": {"a": 4.094, "c": 13.205}, "sites": [["Ra", "1a", 0, 0, 0], ["Sr", "1a", 0, 0, 0.2769], ["Sr", "1b", 0.5, 0.5, 0.4947], ["Sr", "1b", 0.5, 0.5, 0.7551], ["Pd", "1a", 0, 0, 0.6286], ["Pd", "1b", 0.5, 0.5, 0.1525], ["O", "2c", 0.5, 0, 0.1423], ["O", "2c", 0.5, 0, 0.626], ["F", "2c", 0.5, 0, 0.385], ["F", "2c", 0.5, 0, 0.8669]]}}, "values": {"formation_energy_eV_per_atom": -2.79, "energy_above_hull_meV_per_atom": 73, "cohesive_energy_eV_per_atom": 4.93, "band_gap_eV": 0.0, "states_at_fermi_level_per_eV_per_atom": 0.23, "unenhanced_sommerfeld_coefficient_mJ_per_K2_per_mol_of_atoms": 0.53, "density_g_per_cm3": 6.31, "volume_Å3_per_atom": 15.82, "magnetic_order": "ferromagnetic", "kind_of_order_is_decided_in_this_method": false, "net_moment_μB_per_formula_unit": 0.18, "formation_energy_with_spin_orbit_eV_per_atom": -2.792, "band_gap_with_spin_orbit_eV": 0.0, "states_at_fermi_level_with_spin_orbit_per_eV_per_atom": 0.24, "dimensions_of_bonding": 3, "is_polar": true, "nearest_neighbours_Å": {"Pd–O": 2.04, "Sr–F": 2.48, "Ra–F": 2.69}, "neighbours": {"Ra": "4 F at 2.69 Å and 4 O at 2.93 Å [distorted RaF₄O₄ cube]", "Sr1 and Sr3": "4 F at 2.49 to 2.51 Å and 4 O at 2.62 to 2.67 Å [SrF₄O₄ cube]", "Sr2": "4 F at 2.48 Å and 4 O at 2.70 Å [SrF₄O₄ cube]", "Pd1 and Pd2": "4 O at 2.04 to 2.05 Å [PdO₄ square]", "O1": "2 Pd at 2.05 Å (167° apart), 2 Sr at 2.62 Å and 2 Ra at 2.93 Å", "O2": "2 Pd at 2.04 Å (176° apart) and 4 Sr (2 at 2.67 and 2 at 2.70 Å)", "F1": "4 Sr (2 at 2.48 and 2 at 2.51 Å)", "F2": "2 Sr at 2.49 Å and 2 Ra at 2.69 Å"}, "shortest_distances_of_other_pairs_Å": {"Sr–Pd": 3.35, "Ra–Pd": 3.44, "Sr–Sr": 3.49, "Ra–Sr": 3.75}, "lowest_mixture_of_other_formulas": [{"formula": "Sr2PdO3", "space_group": "Immm", "share_of_atoms": 0.343, "formation_energy_eV_per_atom": -2.283, "structure_is_from": "the Materials Project"}, {"formula": "SrPd3O4", "space_group": "Pm-3n", "share_of_atoms": 0.229, "formation_energy_eV_per_atom": -1.309, "structure_is_from": "the Materials Project"}, {"formula": "RaF2", "space_group": "Fm-3m", "share_of_atoms": 0.214, "formation_energy_eV_per_atom": -4.072}, {"formula": "SrF2", "space_group": "Fm-3m", "share_of_atoms": 0.214, "formation_energy_eV_per_atom": -4.24, "structure_is_from": "the Materials Project"}], "energy_above_that_mixture_meV_per_atom": 73}, "notes_on_the_results": {"notes": ["Its moments are too faint for the states to be ranked, so the kind of order isn't decided.", "Through its 4 O and 4 F, Ra shares a face with 1 Sr, edges with 4 Ra, 4 Sr and 4 Pd, and corners with 4 Sr. Through its 4 O and 4 F, Sr1 shares a face with 1 Ra, edges with 8 Sr and 4 Pd, and corners with 4 Ra. Through its 4 O and 4 F, Sr2 shares a face with 1 Sr, edges with 8 Sr and 4 Pd, and corners with 4 Sr. Through its 4 O and 4 F, Sr3 shares a face with 1 Sr, edges with 4 Ra, 4 Sr and 4 Pd, and corners with 4 Sr. Through its 4 O, Pd1 shares edges with 8 Sr, and corners with 4 Pd (Pd–O–Pd 176°). Through its 4 O, Pd2 shares edges with 4 Ra and 4 Sr, and corners with 4 Pd (Pd–O–Pd 167°).", "The formation energy is relative to bcc Ra, fcc Sr (ferromagnetic in r²SCAN, unlike the real metal; the moments lower that metal by about 8 meV per Sr atom), fcc Pd (ferromagnetic in r²SCAN, unlike the real metal; the moments lower that metal by about 10 meV per Pd atom), O₂ molecules and F₂ molecules.", "The relaxed crystal is itself among the listed phases, one built by analogy with a form of BaSr₃Pd₂O₄F₄."]}, "run_times": {"relaxation_and_ground_state": ["The learned potential PET-MAD, first guess at the structure, which DFT may not use (14 atoms): 10 s on 4 vCPUs (Intel Xeon).", "r²SCAN single point, 8 runs (14 atoms): from 23 s (100 k-points, light settings) to 1.7 min (50 k-points, spin-polarised) on 4 vCPUs (Intel Xeon), summing to 10 min.", "r²SCAN single point, 5 runs (spin-polarised): from 40 s (28 atoms, 50 k-points, light settings) to 1.9 min (28 atoms, 75 k-points, light settings) on 16 vCPUs (Intel Xeon), summing to 5.7 min.", "r²SCAN relaxation (14 atoms, 243 k-points, spin-polarised, 18 steps): 4.8 min on 16 vCPUs (AMD EPYC).", "r²SCAN single point with band energies (14 atoms, 392 k-points, bands at 123 k-points, spin-polarised): 1.7 min on 16 vCPUs (Intel Xeon).", "r²SCAN single point with density of states (14 atoms, 147 k-points, 1,176-point k-mesh for the density of states, spin-polarised): 48 s on 16 vCPUs (Intel Xeon).", "r²SCAN+SOC single point with density of states (14 atoms, 147 k-points, 1,176-point k-mesh for the density of states): 6.0 min on 16 vCPUs (Intel Xeon).", "Together these used 5.8 vCPU-hours."]}}